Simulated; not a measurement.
{"formula": "Y4GaPS2", "space_group": "P2/m", "property": "Bader charges", "method": {"name": "r²SCAN, with Bader's analysis of the density", "program": "our DFT code", "known_error": "In our tests on over 100 crystals, our DFT code's and VASP's mean charges of an element differed by 0.01 e in the median, and by about 0.3 e at most, in perchlorates, where our DFT code's match a calculation with all the electrons."}, "notes": ["Sites are numbered by element in the order of the structure's list, and are given only where an element's atoms differ by 0.05 e or more.", "A Bader charge is not an oxidation state: in a salt it's usually smaller, and in an alloy it also counts how the atoms share the space.", "Our own script averages the atoms' charges, and gives any maximum of the density on a bond between two like atoms of a non-metal or metalloid to those atoms.", "Electrons between the atoms, as in an electride, count as an atom's unless the density has a maximum there."], "values": {"mean_charges_e": {"Y": 1.76, "Ga": -1.92, "P": -1.98, "S": -1.56}, "charges_of_unlike_sites_e": {"Y1": 1.79, "Y2": 1.72}, "mean_basin_volumes_Å3": {"Y": 15.7, "Ga": 32.2, "P": 30.7, "S": 28.5}}, "structure": {"cell": {"a": 7.002, "b": 3.939, "c": 7.003, "beta": 108.89}, "sites": [["Y", "2m", 0.2533, 0, 0.7572], ["Y", "2n", 0.2551, 0.5, 0.2515], ["Ga", "1a", 0, 0, 0], ["P", "1e", 0.5, 0.5, 0], ["S", "1f", 0, 0.5, 0.5], ["S", "1g", 0.5, 0, 0.5]], "relaxed_in": "r²SCAN", "starting_structure": "a calculated one from the Alexandria database"}, "ground_state": {"method": "r²SCAN", "program": "our DFT code", "energy_above_hull_meV_per_atom": 58, "magnetic_order": "none"}, "run_times": {"this_property": ["Our DFT code, r²SCAN single point with Bader charges (8 atoms, 480 k-points): 10 s on 16 vCPUs (AMD EPYC)."]}}